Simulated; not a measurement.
{"material": "Na on ZnTe(110)", "family": "semiconductors under one contact", "design": {"semiconductor": "ZnTe", "face": "(110)", "contact": "Na"}, "name": "Na on ZnTe(110)", "semiconductor": "ZnTe", "semiconductor_face": "(110)", "contact": "Na", "contact_structure": "bcc", "contact_space_group": "Im-3m", "spin": "none, so any magnetic order is left out", "terminating_element": null, "segregated_element": null, "method": "Periodic cells of alternating semiconductor and contact, each with two interfaces and its own orientation of the contact, which takes the strain. The learned potential PET-MAD chose each cell's endings and arrangement. Our DFT code then relaxed all but the semiconductor's middle in r²SCAN (PAW, 480 eV). A barrier joins r²SCAN's Fermi level to the bulk's HSE06 band edges through the electrostatic potential in that middle, with spin–orbit coupling in the valence edge. It and the interface energy are means of the cell's two interfaces. The interface energy is against the bulk semiconductor and the strained contact, whose strain energy is the learned potential's, at the chemical potentials given, which are in the middle of any range that is left free, and against the pure element for any added atoms. That with no reservoir has each cell at the potentials that favour it least, of those that the two crystals allow. A relaxation has settled once its forces are under 0.12 eV/Å and the next step promises under 0.03 eV, or once they are under 0.35 eV/Å and two steps have gained under 0.03 eV.", "check_against_measurements": {"summary": "The calculated electron barriers were compared with 84 published values, for cleanly laid metals and a few silicides on 16 semiconductors, and their difference between two semiconductors under one contact was 0.42 eV off (root mean square), or 0.38 eV without two partly finished cases. Diamond, SiC, GaN and ZnO were then set aside, as their barriers had been 0.6 to 1.2 eV off in separate checks of changing the contact, and on the other eleven it was 0.30 eV off, against 0.58 eV for predicting none, with barriers that were 0.16 eV too low on average, and nearly 0.4 eV on ZnS, ZnTe and CdTe. The difference between two contacts on one III–V crystal was worse than predicting none, and so was that between two nitrides or other such compounds on Si or Ge. On Ge, counting a later comparison, six of the seven contacts that were calculated under 0.35 eV measure 0.49 to 0.60. The ordered alloys, InAs, GaSb, AlSb, AlP, BP, BAs, BeTe, CdSe, the polar faces of CdS, compound contacts on any of these but Si and Ge, hole barriers, interface energies and the effect of changing the face are unchecked.", "properties": {"electron barrier": {"bar": "missed, with an error in a change of 0.42 eV, against a bar of 0.40 and 1.50 for predicting no change, once two partly finished cases are counted", "least_change_taken_as_resolved": "0.45 eV"}}, "failed": {"a barrier's change between two contacts on one III–V crystal": "an error in a change of 0.22 eV, against a bar of 0.40 and 0.17 for predicting no change", "a barrier's change between two nitrides or other such compounds on Si or Ge": "an error in a change of 0.36 eV, against a bar of 0.40 and 0.26 for predicting no change"}}, "notes": ["every interface is clean and at 0 K; the search lets the outer 3 to 4 Å of each crystal mix, which for a reactive metal can take up most or all of the contact, as that may be only 11 Å thick", "the search is short and can miss the lowest arrangement, and the barriers have no image lowering or band bending", "the k-mesh is shifted to leave out the zone's centre, so states at a band's very edge aren't sampled; a negative barrier means that the Fermi level lies in the band, and its size is rough", "VASP supplied the band edges' small steps from the k-mesh to the true extrema, and the spin–orbit shift"], "caution": "Some of these results are doubtful; see the notes after them.", "electron_barrier_eV": 0.47, "hole_barrier_eV": 1.49, "hse06_band_gap_eV": 1.96, "interface_energy_J_per_m2": -2.95, "interface_energy_with_no_reservoir_J_per_m2": -2.26, "values_are": "means over the cells", "cells_without_a_result": 0, "barrier_standard_error_eV": 0.47, "barrier_standard_error_is": "from the difference between a cell's two interfaces", "chemical_potentials_against_the_elements_eV": {"Zn": -0.57, "Te": -0.57, "Na": 0.0}, "cells": [{"contact_face": "(110)", "contact_strains_percent": [2.4, 2.4], "area_angstrom2": 52.9, "formula": "Na20Te30Zn22", "electron_barrier_eV": 0.47, "hole_barrier_eV": 1.49, "interface_energy_J_per_m2": -2.95, "rough_electron_barriers_at_the_semiconductors_upper_and_lower_faces_from_the_field_in_its_middle_eV": [0.93, 0.0], "depth_of_the_deepest_atom_whose_bonding_differs_from_the_bulks_angstrom": 4.3, "k_mesh": [4, 4, 1], "largest_force_eV_per_angstrom": 0.112, "relaxation_settled": true, "thickest_mixed_layer_angstrom": 9.7, "contact_atoms": 20, "contact_atoms_over_3.6_angstrom_from_the_semiconductors": 0, "structure_from_the_learned_potential": {"lattice_angstrom": [[4.324, 6.115, 0.0], [-4.324, 6.115, 0.0], [3.019, -2.209, 39.794]], "species": ["Te", "Te", "Na", "Na", "Na", "Na", "Te", "Te", "Na", "Na", "Zn", "Te", "Na", "Zn", "Te", "Na", "Te", "Te", "Zn", "Zn", "Te", "Zn", "Zn", "Te", "Te", "Te", "Zn", "Zn", "Te", "Te", "Zn", "Zn", "Te", "Te", "Zn", "Zn", "Te", "Te", "Zn", "Zn", "Te", "Te", "Zn", "Zn", "Te", "Te", "Zn", "Zn", "Zn", "Zn", "Te", "Te", "Zn", "Te", "Te", "Na", "Na", "Na", "Na", "Te", "Zn", "Na", "Te", "Te", "Na", "Na", "Na", "Te", "Na", "Na", "Na", "Na"], "cartesian_positions_angstrom": [[-0.953, 9.699, -18.875], [-0.842, 5.55, -20.632], [-0.127, 7.053, -17.941], [-4.274, 4.99, -15.944], [-2.028, 3.838, -18.358], [1.474, 4.321, -16.574], [2.861, 7.379, -17.005], [-1.215, 5.464, -15.567], [0.67, 7.912, -14.73], [-0.356, 2.566, -14.45], [-2.688, 6.247, -13.518], [-1.722, 9.553, -13.696], [0.441, 5.373, -12.623], [3.829, 5.548, -12.489], [2.27, 7.766, -12.097], [-3.446, 7.71, -10.857], [0.097, 10.778, -9.848], [-0.06, 4.631, -9.766], [2.164, 9.063, -9.783], [2.213, 3.662, -9.047], [-2.144, 7.629, -7.598], [-0.024, 12.221, -7.548], [0.032, 6.089, -7.54], [2.154, 7.636, -7.587], [0.0, 10.701, -5.405], [0.0, 4.586, -5.405], [2.162, 3.057, -5.405], [-2.162, 3.057, -5.405], [-2.162, 7.643, -3.243], [2.162, 7.643, -3.243], [-4.324, 6.115, -3.243], [0.0, 6.115, -3.243], [0.0, 10.701, -1.081], [0.0, 4.586, -1.081], [-2.162, 9.172, -1.081], [-2.162, 3.057, -1.081], [-2.162, 7.643, 1.081], [2.162, 7.643, 1.081], [-4.324, 6.115, 1.081], [0.0, 6.115, 1.081], [0.0, 10.701, 3.243], [0.0, 4.586, 3.243], [-2.162, 9.172, 3.243], [-2.162, 3.057, 3.243], [-2.162, 7.643, 5.405], [2.162, 7.643, 5.405], [-4.324, 6.115, 5.405], [0.0, 6.115, 5.405], [-2.086, 9.196, 7.49], [2.069, 9.168, 7.515], [-0.007, 4.644, 7.622], [-0.004, 10.782, 7.663], [0.03, 6.853, 9.087], [-2.254, 7.821, 9.804], [2.288, 7.823, 9.892], [-2.28, 4.802, 10.075], [2.226, 4.766, 10.187], [0.032, 7.981, 11.898], [0.361, 2.062, 12.524], [-0.319, 5.068, 12.703], [1.945, 5.444, 13.867], [-2.5, 4.016, 14.671], [-1.116, 9.381, 14.233], [2.8, 7.352, 15.347], [-0.503, 6.735, 15.368], [0.793, 3.416, 16.188], [-0.495, 10.986, 16.927], [-1.721, 4.983, 17.574], [3.603, 8.198, 18.425], [-0.238, 4.948, 20.658], [0.913, 10.162, 19.971], [-0.023, 7.321, 18.578]]}, "structure_relaxed_in_r2scan": {"lattice_angstrom": [[4.324, 6.115, 0.0], [-4.324, 6.115, 0.0], [3.093, -2.254, 39.834]], "species": ["Te", "Te", "Na", "Na", "Na", "Na", "Te", "Te", "Na", "Na", "Zn", "Te", "Na", "Zn", "Te", "Na", "Te", "Te", "Zn", "Zn", "Te", "Zn", "Zn", "Te", "Te", "Te", "Zn", "Zn", "Te", "Te", "Zn", "Zn", "Te", "Te", "Zn", "Zn", "Te", "Te", "Zn", "Zn", "Te", "Te", "Zn", "Zn", "Te", "Te", "Zn", "Zn", "Zn", "Zn", "Te", "Te", "Zn", "Te", "Te", "Na", "Na", "Na", "Na", "Te", "Zn", "Na", "Te", "Te", "Na", "Na", "Na", "Te", "Na", "Na", "Na", "Na"], "cartesian_positions_angstrom": [[-0.958, 9.708, -18.877], [-0.806, 5.508, -20.553], [-0.13, 7.075, -17.929], [-4.246, 5.131, -15.773], [-2.06, 3.886, -18.288], [1.502, 4.342, -16.601], [2.882, 7.394, -17.037], [-1.191, 5.478, -15.542], [0.686, 7.923, -14.719], [-0.344, 2.573, -14.476], [-2.566, 6.467, -13.471], [-1.728, 9.52, -13.701], [0.42, 5.398, -12.591], [3.94, 5.623, -12.547], [2.339, 7.798, -12.082], [-3.289, 7.807, -10.883], [0.1, 10.796, -9.891], [-0.064, 4.638, -9.74], [2.16, 9.103, -9.797], [2.225, 3.811, -8.844], [-2.158, 7.627, -7.555], [-0.024, 12.198, -7.604], [0.024, 6.109, -7.559], [2.163, 7.649, -7.585], [0.0, 10.701, -5.405], [0.0, 4.586, -5.405], [2.162, 3.057, -5.405], [-2.162, 3.057, -5.405], [-2.162, 7.643, -3.243], [2.162, 7.643, -3.243], [-4.324, 6.115, -3.243], [0.0, 6.115, -3.243], [0.0, 10.701, -1.081], [0.0, 4.586, -1.081], [-2.162, 9.172, -1.081], [-2.162, 3.057, -1.081], [-2.162, 7.643, 1.081], [2.162, 7.643, 1.081], [-4.324, 6.115, 1.081], [0.0, 6.115, 1.081], [0.0, 10.701, 3.243], [0.0, 4.586, 3.243], [-2.162, 9.172, 3.243], [-2.162, 3.057, 3.243], [-2.162, 7.643, 5.405], [2.162, 7.643, 5.405], [-4.324, 6.115, 5.405], [0.0, 6.115, 5.405], [-2.098, 9.209, 7.53], [2.033, 9.171, 7.543], [-0.026, 4.617, 7.58], [-0.018, 10.806, 7.634], [0.016, 6.816, 9.061], [-2.224, 7.829, 9.792], [2.254, 7.799, 9.808], [-2.367, 4.792, 10.269], [2.208, 4.764, 10.481], [0.068, 7.851, 12.003], [0.376, 1.812, 12.64], [-0.27, 4.874, 12.675], [2.517, 5.493, 13.474], [-2.49, 3.833, 14.643], [-1.15, 9.194, 14.4], [2.7, 7.179, 15.64], [-0.352, 6.507, 15.253], [0.734, 3.371, 16.096], [-0.453, 10.848, 16.963], [-1.653, 4.937, 17.628], [3.722, 8.135, 18.472], [-0.15, 4.979, 20.624], [0.995, 10.124, 20.0], [0.135, 7.33, 18.394]]}}], "notes_on_the_results": {"notes": ["in cell 1 the two interfaces together are rich in the semiconductor's anions, as the search could choose among a face's endings and add atoms; a real contact with fewer to draw on could have another barrier", "in cell 1 none of the contact's atoms is clear of the semiconductor's, so the Fermi level is the reacted layer's, which needn't be a metal", "at electron barriers under 0.19 eV the Fermi level is inside r²SCAN's own conduction band, whose electrons may hold the barrier up", "in its cell the two crystals have mixed, so the interface isn't abrupt: the barrier there is that of the mixed layer found, and not of the contact's own crystal and face, and the interface energy includes the heat of that reaction, as far as this thin cell and short search let it go", "the search could add or remove atoms at the chemical potentials given, as if from a reservoir, and the interface energy includes what that gained; had the two crystals been their only source, with pure elements left over, the same cells would give −2.26 J/m², or less if those elements reacted in turn", "in cell 1 the thin contact has sheared, changed its structure or lost its order, as most atoms in its middle have left its crystal's sites, and the interface energy includes what that gained", "the calculated gap is 0.2 to 0.4 eV narrower than the measured one"]}, "run_times": ["structure search with the learned potential PET-MAD, 2 runs (72 to 99 atoms): 488 to 679 s each on 16 vCPUs (AMD EPYC).", "r²SCAN relaxation in our DFT code (72 atoms): 160 s on 16 vCPUs (AMD EPYC).", "r²SCAN single point in our DFT code (72 atoms): 370 s on 16 vCPUs (Intel Xeon)."]}